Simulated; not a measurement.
{"material": "amorphous Sn₇₇Zn₂₃ oxide", "family": "amorphous oxide semiconductors", "design": {"base": "Sn", "second": "Zn", "second_percent": 23, "third": null, "third_percent": 0, "fourth": null, "fourth_percent": 0}, "nominal_atomic_percent": {"O": 63.9, "Sn": 27.8, "Zn": 8.3}, "method": "The learned potential PET-MAD-S 1.6 cooled 6 melts of about 101 atoms (starting temperature 3400 to 3600 K) at 74 to 220 K/ps, with its pressure corrected to DFT's, to 45% of their starting temperature, and then to 300 K in a few ps. r²SCAN+rVV10 then relaxed each glass's atoms and volume at 0 K. Springs kept the hot anions from pairing. So fast a quench leaves more disorder than a real glass has, and the composition may really crystallise or unmix. VASP then calculated the cells in r²SCAN+rVV10 at one k-point, without spin. A cell counts as relaxed if no force is over 0.15 eV/Å. A learned potential proposes how the ions follow a strain or a field, and directions in which it slides are pinned. That can leave one cell's modulus a fifth too high. The moduli are Voigt's averages, an upper bound. Neighbours are counted within 1.32 times the cation's usual distance to its three nearest anions, and their means are over the cations. The mean bond length averages each kind of bond's median. The formation energy is from the elements' crystals and molecules, whose runs had their own cutoff and k-meshes, with no correction. The electrons' responses are plain r²SCAN's. ε∞ is from our DFT code, by perturbation theory on a 3×3×3 mesh, with the cells as VASP had relaxed them. The ions' part of κ is VASP's, with Born charges from a finite field at one k-point. The spectrum is VASP's, of independent electrons on a 3×3×3 mesh, with the empty bands raised by HSE06's shift. Tauc's line is fitted where α is 30,000 to 200,000 per cm, and no gap is given where it ends well below the cells' lowest transitions. The index is at 633 nm, from our DFT code's ε∞, with that spectrum's dispersion.", "check_against_measurements": {"summary": "Against measurements on dense films and bulk glasses of oxides and oxynitrides, this method's mean error, and its root-mean-square error in a change, were: density 1% low and 5% (45 cases); Young's modulus 18% low and 21% (29 cases); index 1% high and 3% (34 cases); dielectric constant κ 3% low and 37% (76 cases); Tauc gap 13% low and 23% (31 cases, and 1 with no value). Over amorphous materials of all sorts, they were 1% high and 2% for 50 bond lengths, and 1% high and 13% for 53 coordination numbers. No formation energy or thermal conductivity was compared. Those cases had ε∞ from VASP's finite field at one k-point, so the index and κ with our DFT code's ε∞ haven't been compared with measurements.", "properties": {"density": {"bar": "met", "least_change_taken_as_resolved": "12%"}, "Young's modulus": {"bar": "missed, with an error in a change of 21% (23% among films), against a bar of 11% and 64% for predicting no change", "least_change_taken_as_resolved": "26%"}, "refractive index": {"bar": "missed, with an error in a change of 4.1% among films, against a bar of 3.5% and 19% for predicting no change", "least_change_taken_as_resolved": "7%"}, "dielectric constant κ": {"bar": "missed, with an error in a change of 37% (45% among films), against a bar of 15% and 90% for predicting no change", "least_change_taken_as_resolved": "57%"}, "mean bond length": {"bar": "missed, with an error in a change of 2.7% among films, against a bar of 2% and 22% for predicting no change", "least_change_taken_as_resolved": "4%"}, "mean coordination number": {"bar": "missed, with an error in a change of 13% (15% among films), against a bar of 10% and 69% for predicting no change", "least_change_taken_as_resolved": "17%"}}}, "density_g_per_cm3": {"mean": 6.41, "standard_error": 0.055, "cells": 6}, "youngs_modulus_gpa": {"mean": 121.304, "standard_error": 2.561, "cells": 6}, "refractive_index": {"mean": 2.136, "standard_error": 0.018, "cells": 4}, "static_dielectric_constant": {"mean": 14.913, "standard_error": 0.847, "cells": 4}, "mean_coordination": {"mean": 5.564, "standard_error": 0.042, "cells": 6}, "mean_bond_length_angstrom": {"mean": 2.058, "standard_error": 0.003, "cells": 6}, "formation_energy_ev_per_atom": {"mean": -1.708, "standard_error": 0.003, "cells": 6}, "reuss_lower_bound_on_youngs_modulus_gpa": 111.874, "neighbours": {"O": {"Sn": {"number": 2.521, "median_distance_angstrom": 2.066}, "Zn": {"number": 0.622, "median_distance_angstrom": 2.027}}, "Sn": {"O": {"number": 5.792, "median_distance_angstrom": 2.066}}, "Zn": {"O": {"number": 4.8, "median_distance_angstrom": 2.027}}}, "notes_on_the_results": {"remarks": ["1 of the 6 melts showed Bragg peaks at first, and ended amorphous only when cooled again, faster.", "HSE06's highest filled and lowest empty levels at Γ, which may be a defect's, lie 2.11, 2.23, 2.10, 2.39 eV apart in the cells. It puts the six levels on each side of the gap 1.16 eV further apart, on average, than r²SCAN does.", "No Tauc gap is given, since the fitted line ends below the cells' lowest transitions.", "The cells' own indices are 2.156, 2.168, 2.136, 2.084, and those cells' mean density is 6.432 g/cm³."]}, "run_times": ["melt and quench on the learned potential PET-MAD-S 1.6, 2 runs (100 atoms): 2,431 to 2,983 s each on 16 vCPUs (Intel Xeon).", "r²SCAN response to a field in our DFT code, 4 runs (100 to 102 atoms): 27 to 34 s each on one H100."]}